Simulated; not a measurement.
{"title": "Self-diffusion of Si in IrSi, by Si vacancies", "series": ["Guests in IrSi, on the Si site"], "method": "Plane-wave PAW DFT in our DFT code, in a neutral periodic cell of the ideal crystal, of fixed size, at 0 K, with no zero-point energy or spin–orbit coupling. The learned potential PET-OMat-S 1.0 proposed starting structures, and gives none of the values. r²SCAN relaxed them with quicker settings: a 2×2×2 k-mesh, a smearing of 0.2 eV, coarser grids, larger cores for a host's late metals, and plane waves that fade out around 390 eV. r²SCAN's energies are single points at those structures, on a 6×6×5 mesh (interpolated from a coarser one) with that cutoff at 570 eV and a search for lower electronic and magnetic states, and are extrapolated from a smearing of 0.1 eV to none. PBEsol, RPBE and optB86b-vdW gave single points on the coarse mesh, with spin only where r²SCAN has moments and with those structures stretched to each one's own lattice, and take r²SCAN's correction for the mesh.", "search": "The potential found 30 forms and tried 100 paths between them. r²SCAN then made 20 relaxations, screened the saddles that could matter by single points, and made 13 climbing-image elastic bands, from bent starts. No saddle's vibrations were calculated. The search allows one vacancy, within 4.9 Å of the guest, and at most one host atom on a wrong site, so it leaves out clusters of vacancies. This is diffusion through the perfect lattice, while in a real film grain boundaries are often much faster.", "definitions": "The guest is one marked atom of the host's. The migration barrier is the highest saddle of the lowest path found on which the guest can travel without end, over the defect's lowest form. The activation energy also has the cost of making the vacancy. A removed host atom goes to a reservoir at either of two limits. Each is where the host meets that pure element (face-centred cubic Ir; diamond-cubic Si) or, if that comes first, where the other element's vacancies cost nothing. Each method has its own limits, which are named as in r²SCAN. These are outer bounds, which ignore antisites, the host's other compounds and any that the guest would form. A relaxation volume is by how much the defect would swell the crystal at a fixed shape (which the bulk modulus also assumes), and directions are on the conventional cell's three axes.", "known_errors": "Against measurements, the main method's activation energies with equilibrium vacancies, taken at a pure element's chemical potential or midway between the two and not at these records' narrower limits, were 51% off on average (2.25 eV, and at worst 101% too high, for Mo in MoSi₂) for 10 cases in TiC, ZrC, NbC, NiAl, MoSi₂, TiSi₂, CoSi₂ and TiN, and 9 were too high. That misses our mark for the values. The other functionals erred alike. The cell's size and the search's limits explain a part. The rest, which wasn't tested, is probably that real samples are off stoichiometry, and diffuse by clusters of defects or along boundaries. So diffusion in a real film may be many decades faster. The barrier wasn't checked apart from the other terms. In tests, a final mesh 1.6 times as dense moved 9 barriers by 0.01 eV on average (0.4% of their size, and 0.03 eV at most), and 21 vacancies' formation energies by 0.03 eV on average (1.4% of their size, and 0.13 eV at most). Cells of twice the size moved 14 barriers by 0.09 eV on average (3.0% of their size, and 0.39 eV at most), and 12 vacancies' formation energies by 0.07 eV on average (2.3% of their size, and 0.29 eV at most). VASP in our DFT code's place moved 7 barriers by 0.01 eV on average (0.3% of their size, and 0.02 eV at most), and 4 vacancies' formation energies by 0.01 eV on average (0.3% of their size, and 0.02 eV at most). The search can miss a lower path or form. Of 53 routes that a test searched again, twice as hard and with other potentials, 4 ended with a saddle or a resting form over 0.1 eV lower, and 2 with one that much higher, by up to 23% of the barrier. ", "host": {"name": "IrSi", "structure": "MnP type", "space_group": "Pnma (62)", "r²SCAN lattice constants, Å": [5.54, 3.259, 6.265], "r²SCAN bulk modulus, GPa": 242, "supercell": "96 sites, at least 11.61 Å from their images", "formation energy, eV per atom": {"r²SCAN": -0.73, "PBEsol": -0.73, "RPBE": -0.66, "optB86b-vdW": -0.65}, "r²SCAN mean Bader charges, e": {"Ir": -1.32, "Si": 1.32}, "r²SCAN chemical potentials, in eV from the pure elements'": {"Ir-rich": {"Ir": 0.0, "Si": -1.46}, "Si-rich": {"Ir": -1.46, "Si": 0.0}}}, "values": {"migration barrier, eV": {"r²SCAN": 1.19, "PBEsol": 1.17, "RPBE": 1.07, "optB86b-vdW": 1.14}, "vacancy's formation energy, eV": {"against pure Si": {"PBEsol": 3.62, "optB86b-vdW": 3.47}, "Ir-rich": {"PBEsol": 2.17, "RPBE": 1.91, "optB86b-vdW": 2.17}, "Si-rich": {"PBEsol": 3.62, "optB86b-vdW": 3.47}}, "activation energy with equilibrium vacancies, eV": {"Ir-rich": {"PBEsol": 3.33, "RPBE": 2.98, "optB86b-vdW": 3.31}, "Si-rich": {"r²SCAN": 4.71, "PBEsol": 4.79, "RPBE": 4.31, "optB86b-vdW": 4.6}}, "directions": "That barrier is for travel along [0 1 0] or any equivalent. A vacancy that goes further than 4.9 Å from the guest wasn't tried, and might open more directions at that barrier.", "migration barrier in all three dimensions (an upper bound), eV": {"r²SCAN": 1.47, "PBEsol": 1.56, "RPBE": 1.37, "optB86b-vdW": 1.45}}, "rates": {"about": "Each is log₁₀ of a rate in s⁻¹, as ν exp(−E/kT) with that functional's energy. ν is 5.9 THz, the frequency in a sine-shaped well of the limiting hop's r²SCAN height, length and mass. That leaves out the entropy and the number of equivalent hops, which can add two or more decades, and an error of 0.1 eV is 0.75 decades at 400 °C.", "one vacancy's passages over the highest saddle": {"100 °C": {"r²SCAN": -3.3, "PBEsol": -3.0, "RPBE": -1.7, "optB86b-vdW": -2.6}, "400 °C": {"r²SCAN": 3.9, "PBEsol": 4.0, "RPBE": 4.7, "optB86b-vdW": 4.3}, "800 °C": {"r²SCAN": 7.2, "PBEsol": 7.3, "RPBE": 7.7, "optB86b-vdW": 7.4}}}, "the lowest form, in r²SCAN": {"form": "The guest is on a site of Si, 0.04 Å from its centre. Empty site: Si (4.9 Å from the guest).", "guest's nearest atoms' distances, Å": {"Ir": [2.34, 2.4, 2.42, 2.44, 2.53, 2.57], "Si": [2.75, 2.75]}, "guest's Bader charge, e": 1.46, "guest's Bader volume, Å³": 8.4, "guest's moment, μB": 0.0, "relaxation volume, Å³": -4.6, "atoms around the guest (x y z from it, Å)": "Ir -1.06 1.53 1.42; Ir -1.04 -1.57 1.48; Ir 1.75 0.02 -1.67; Ir -1.02 -0.01 -2.22; Ir 1.73 -1.60 0.91; Ir 1.73 1.66 0.92; Si -2.05 1.65 -0.79; Si -2.03 -1.68 -0.79; Si -0.03 -3.25 0.05; Si -0.09 3.26 0.05"}, "the highest saddle, in r²SCAN": {"on a hop in which": "the guest moves 2.44 Å", "guest's nearest atoms' distances, Å": {"Ir": [2.25, 2.27, 2.47], "Si": [2.42]}, "guest's Bader charge, e": 1.59, "guest's Bader volume, Å³": 9.9, "guest's moment, μB": 0.0, "relaxation volume, Å³": -3.1, "atoms around the guest (x y z from it, Å)": "Ir 0.18 1.37 1.78; Ir 0.19 -0.36 -2.24; Si -0.84 -2.14 -0.76; Ir 0.13 -1.97 1.49; Si 1.16 2.71 0.05; Si -1.56 -0.44 2.50; Ir -2.56 1.14 1.04; Ir -2.55 -0.52 -1.60; Ir 2.97 -0.43 -1.57; Ir 2.94 1.30 1.10; Ir -2.62 -2.02 1.00"}, "path": {"about": "Energies here are r²SCAN's with the quicker settings, over form A, which is the lowest with the final ones. These hops can be repeated without end, and each round advances the guest by 1.63 Å along [0 1 0] on average.", "forms": {"A": {"energy, eV": 0.0, "form": "The guest is on a site of Si, 0.04 Å from its centre. Empty site: Si (4.9 Å from the guest)."}, "B": {"energy, eV": 0.0, "form": "The guest is on a site of Si, 0.16 Å from its centre. Empty site: Si (2.6 Å from the guest)."}, "C": {"energy, eV": 0.87, "form": "The guest is on a site of Si, 0.24 Å from its centre. Empty or shared sites: Si (2.9 Å from the guest), Si (2.9 Å from the guest). An atom of Si (2.4 Å from the guest) lies off the sites, 2.34 Å from an atom of Ir."}}, "hops": [{"from": "B", "to": "C", "in which": "an atom of Si moves 1.68 Å", "top, eV": 1.18}, {"from": "C", "to": "B", "in which": "an atom of Si moves 1.68 Å", "top, eV": 1.18}, {"from": "B", "to": "B", "in which": "the guest moves 2.44 Å", "top, eV": 1.2}]}, "run_times": ["r²SCAN relaxation of the perfect supercell, in our DFT code (96 atoms): 40 s on 16 vCPUs (AMD EPYC).", "r²SCAN single points at the full cutoff, on the fine mesh with a search for lower electronic states, and on the coarse mesh, in our DFT code, 10 runs (95 to 96 atoms): 35 to 59 s each on one H100.", "single points in PBEsol, RPBE, optB86b-vdW, in our DFT code, 3 runs (95 to 96 atoms): 10 to 71 s each on one H100.", "relaxations of a reference crystal or molecule in each functional, in our DFT code, 6 runs (1 to 8 atoms): 8 to 105 s each on 8 vCPUs (AMD EPYC).", "a search for forms and paths with the learned potential PET-OMat-S 1.0, which only proposes structures (95 atoms): 687 s on 8 vCPUs (AMD EPYC).", "a stretch of the search for the lowest path, which is many r²SCAN relaxations and elastic bands, in our DFT code (95 atoms): 200 s on one H100.", "a search for single sites' forms with the learned potential PET-OMat-S 1.0, which only proposes structures (95 atoms): 325 s on 4 vCPUs (AMD EPYC).", "r²SCAN relaxations of one site, in our DFT code (95 atoms): 155 s on 8 vCPUs (AMD EPYC)."]}